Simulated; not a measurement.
{"formula": "ScAgGe", "space_group": "Pnma", "property": "orbital make-up of the electronic states", "method": {"name": "r²SCAN, with Löwdin's projections of the states", "program": "our DFT code", "known_error": "In our tests on 61 crystals, our DFT code and VASP agreed within 0.05 eV on a centre and 1 point on a share nine times in ten, but another choice of orbitals often changes a share by 10 to 60% of itself, and typically moves a centre by 0.1 eV, or by 0.3 for an early metal's d and 0.7 for a metal's p."}, "notes": ["Our DFT code projects the states on free atoms' orbitals, made orthogonal by Löwdin's method, and our own script averages over energy, so counts and shares are approximate.", "A shell's centre is the mean energy of the middle 80% of its filled states, over all its element's atoms, and its marks are the means around their 10% and 90% points. Its count includes its share of the bonds, so a formally empty shell has one too.", "Energies are from the Fermi level, and states are counted down to −12 eV, or −17 for Sc 3d, Ge 4s and Ge 4p. A shell may have gaps between its marks, so its centre is a mean and needn't be a level. Weight in a distant band can pull a mark far out, and the centre too.", "Densities of states are of both spins, and are converged to about 5%, except beside narrow peaks and in dips. Those at the Fermi level are averaged over about 0.1 eV, so beside a steep edge they take in its tail.", "The rest of the states lies in shells that aren't named, such as most elements' outer s, or in no orbital, as between the atoms. Most metals' empty p shells aren't projected on, so their neighbours' counts and shares take in part of that weight.", "The d shell of Sc is wide enough to take in part of the neighbours' states, so its weight in the filled states and at the Fermi level can be too high."], "caution": "The crystal's structure or ground state is in some doubt; see the notes after the results.", "structure": {"cell": {"a": 6.835, "b": 4.07, "c": 7.944}, "sites": [["Sc", "4c", 0.0358, 0.25, 0.1814], ["Ag", "4c", 0.137, 0.25, 0.5558], ["Ge", "4c", 0.2362, 0.25, 0.872]], "relaxed_in": "r²SCAN", "starting_structure": "a calculated one from the Open Quantum Materials Database"}, "values": {"filled_shells": {"Sc 3d": {"electrons_per_atom": 1.8, "centre_eV": -2.26, "lower_mark_eV": -6.7, "upper_mark_eV": -0.8}, "Ag 4d": {"electrons_per_atom": 9.7, "centre_eV": -5.73, "lower_mark_eV": -6.5, "upper_mark_eV": -4.4}, "Ge 4s": {"electrons_per_atom": 1.5, "centre_eV": -9.21, "lower_mark_eV": -10.3, "upper_mark_eV": -4.3}, "Ge 4p": {"electrons_per_atom": 3.5, "centre_eV": -2.97, "lower_mark_eV": -6.2, "upper_mark_eV": -1.1}}, "states_at_the_fermi_level_per_eV_per_atom": 0.11, "mean_states_per_eV_per_atom_in_ranges_from_the_fermi_level": {"−1.5 to 0 eV": 0.43, "−0.3 to 0 eV": 0.049, "0 to 0.3 eV": 0.31, "0 to 1.5 eV": 0.65}, "shares_at_the_fermi_level_percent": {"Sc 3d": 74, "Ge 4p": 8, "Ag 4d": 5, "Ge 4s": 1, "the rest": 12}, "states_at_the_fermi_level_per_eV_per_atom_of_its_element": {"Sc 3d": 0.24, "Ag 4d": 0.016, "Ge 4s": 0.003, "Ge 4p": 0.026}}, "ground_state": {"method": "r²SCAN", "program": "our DFT code", "energy_above_hull_meV_per_atom": 8, "magnetic_order": "none"}, "notes_on_the_results": {"notes": ["Within 1.5 eV of the Fermi level the density of states, per eV and atom and averaged over about 0.1 eV, is highest (1.02) at −1.40 eV. It stays above half of that from −1.78 to −0.98 eV, which reaches beyond those 1.5 eV. Within 1.5 eV of the Fermi level it is lowest (0.045) at −0.15 eV.", "The remaining notes are on the crystal's structure and ground state.", "The crystal lies 8 meV per atom above another structure of this formula, one from the Materials Project in space group P-62m.", "The ground state's bands, in r²SCAN, touch or overlap only slightly, and that functional can close a real gap."]}, "run_times": {"this_property": ["Our DFT code, r²SCAN single point with density of states (12 atoms, 225 k-points, 1,440-point k-mesh for the density of states): 26 s on 16 vCPUs (AMD EPYC)."]}}